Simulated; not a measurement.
{"material": "ZnO with Ti on 4.17% of the cation sites and compensating vacancies on 4.17% of the cation sites, stress-free", "wanted": "its permittivity, stiffness and piezoelectric constants", "series": ["ZnO with 2 X on cation sites and 2 cation vacancies, in a cell of 48 formula units, stress-free: the element X changes", "ZnO with n Ti on cation sites and n cation vacancies, in a cell of 48 formula units, stress-free: the number n changes"], "method": "Plane-wave PAW DFT in our DFT code, at 0 K, in a neutral periodic cell of 48 formula units, Zn44Ti2O48, with a smooth cutoff centred at 570 eV (510 in HSE06). Structures were searched with the learned potential PET-MAD, and relaxed on the forces of r²SCAN+rVV10. The cations are in one fixed quasi-random arrangement. Vacancies and guest anions are on the lowest sites that a search of the stress-free phase found. The cell's a and c are relaxed, and it keeps its hexagonal shape. Values in r²SCAN, PBEsol, LDA and HSE06 are each relaxed again in that functional, on its own lattice. Gaps are between the last filled and the first empty level on four k-points that include Γ, after a search for lower electronic states. Optical permittivities and Born charges are by perturbation theory, on k-points that our DFT code refines. The ions' harmonic response, the stiffness and the Berry phases are by finite differences on a shifted 2×2×2 k-mesh, and in HSE06 on those four points.", "definitions": "Permittivities are relative and at fixed strain, stiffnesses are at fixed field, and piezoelectric constants are the proper ones. All are those of one domain, with no part from moving walls, hopping defects or a change of phase. Axis 3 is c, from a cation to the anion that it bonds along c, and the tensors are averaged about it. d33f = e33/C33 and e31f = e31 − e33·C13/C33 are a clamped film's, kt² = e33²/(e33² + ε₀·ε33·C33), and the sound speed is the longitudinal one at open circuit. The effective polar frequency is that at which one vibration with all the Born charges' strength would give the ions' part of the permittivity. The shifts are means along axis 3, for a field or a strain along it, and linearity is tested only there. Coordinations are Hoppe's effective ones.", "known_errors": ["Mean errors of r²SCAN+rVV10 against measurements at room temperature, with marks that were set beforehand: undoped wurtzites' stiffness, 5% on 15 values (mark 10%); undoped wurtzites' piezoelectric constants, 17% on 6 values (mark 20%); undoped wurtzites' static permittivity, 8% on 5 values (mark 15%); d33 in wurtzite alloys other than AlScN, 57% on 4 values (mark 30%), which misses; their gain in d33, 37% on 6 changes with doping (mark 50%); wurtzites' optical permittivity, 12% on 11 values (mark 10%) and 37% on 5 changes with doping (mark 50%), which misses.", "For ZnO and its alloys alone, the sizes were off by these amounts: static permittivity +12 to +18% (2 values); constants e +9 to +43% (3 values); constants d +71 to +122% (2 values); stiffness −19 to +14% (5 values); optical permittivity +13 to +20% (7 values).", "Most alloys' measured values are films' or resonators', and laboratories differ by up to about half, so that error may not all be the method's. Strained films, GaN's piezoelectric constants and hosts other than AlN, GaN and ZnO weren't checked against measurements.", "Against denser k-meshes, in three alloys, the semilocal permittivities, stiffnesses and e33 moved by 0.2% at most, and the shears' e by under 2%.", "In 8 polar cells VASP, along our DFT code's patterns of shifts, differed on average by 12.6% in the ions' part of ε33, 1.2% in e33 and 0.3% in C33.", "In 12 nitride alloys, the standard deviation between two or three quasi-random arrangements was 0 to 8% in e33, 1 to 12% in d33f and 0 to 5% in ε33."], "phases": {"wurtzite": {"static_permittivity_33": {"r²SCAN+rVV10": 10.26, "r²SCAN": 10.37, "PBEsol": 11.3, "LDA": 10.65, "HSE06": 9.98}, "static_permittivity_11": {"r²SCAN+rVV10": 8.76, "r²SCAN": 8.85, "PBEsol": 9.81, "LDA": 9.26, "HSE06": 8.29}, "optical_permittivity_33": {"r²SCAN+rVV10": 4.29, "r²SCAN": 4.24, "PBEsol": 4.95, "LDA": 4.83, "HSE06": 3.7}, "optical_permittivity_11": {"r²SCAN+rVV10": 4.22, "r²SCAN": 4.18, "PBEsol": 4.88, "LDA": 4.76, "HSE06": 3.65}, "e33_C_per_m2": {"r²SCAN+rVV10": 1.41, "r²SCAN": 1.3, "PBEsol": 1.25, "LDA": 1.35, "HSE06": 1.18}, "e31_C_per_m2": {"r²SCAN+rVV10": -0.64, "r²SCAN": -0.61, "PBEsol": -0.61, "LDA": -0.65, "HSE06": -0.55}, "e15_C_per_m2": {"r²SCAN+rVV10": -0.47, "r²SCAN": -0.44, "PBEsol": -0.44, "LDA": -0.47, "HSE06": -0.38}, "d33_pm_per_V": {"r²SCAN+rVV10": 16.0, "r²SCAN": 14.0, "PBEsol": 13.7, "LDA": 14.2, "HSE06": 11.6}, "d31_pm_per_V": {"r²SCAN+rVV10": -7.5, "r²SCAN": -6.7, "PBEsol": -6.7, "LDA": -6.9, "HSE06": -5.5}, "d15_pm_per_V": {"r²SCAN+rVV10": -14.0, "r²SCAN": -12.5, "PBEsol": -13.1, "LDA": -13.6, "HSE06": -9.6}, "d33f_pm_per_V": {"r²SCAN+rVV10": 7.79, "r²SCAN": 7.11, "PBEsol": 6.94, "LDA": 6.94, "HSE06": 6.36}, "e31f_C_per_m2": {"r²SCAN+rVV10": -1.4, "r²SCAN": -1.28, "PBEsol": -1.24, "LDA": -1.36, "HSE06": -1.11}, "thickness_coupling_kt2_percent": {"r²SCAN+rVV10": 10.8, "r²SCAN": 9.2, "PBEsol": 8.0, "LDA": 9.1, "HSE06": 7.8}, "C33_GPa": {"r²SCAN+rVV10": 181, "r²SCAN": 183, "PBEsol": 181, "LDA": 195, "HSE06": 185}, "C11_GPa": {"r²SCAN+rVV10": 181, "r²SCAN": 181, "PBEsol": 174, "LDA": 188, "HSE06": 186}, "C12_GPa": {"r²SCAN+rVV10": 111, "r²SCAN": 107, "PBEsol": 103, "LDA": 114, "HSE06": 102}, "C13_GPa": {"r²SCAN+rVV10": 98, "r²SCAN": 94, "PBEsol": 91, "LDA": 102, "HSE06": 89}, "C44_GPa": {"r²SCAN+rVV10": 34, "r²SCAN": 35, "PBEsol": 33, "LDA": 35, "HSE06": 40}, "sound_speed_along_c_km_per_s": {"r²SCAN+rVV10": 6.06, "r²SCAN": 6.08, "PBEsol": 5.98, "LDA": 6.14, "HSE06": 6.1}, "gap_eV": {"r²SCAN+rVV10": 1.24, "r²SCAN": 1.26, "PBEsol": 0.75, "LDA": 0.84, "HSE06": 2.45}, "lattice_constants_A": {"r²SCAN+rVV10": [3.232, 5.184], "r²SCAN": [3.243, 5.204], "PBEsol": [3.235, 5.206], "LDA": [3.194, 5.143], "HSE06": [3.258, 5.218]}, "what_explains_them_in_r²SCAN+rVV10": {"c_over_a": 1.604, "mean_u": 0.3819, "least_and_most_buckling_of_a_column_A": [0.45, 0.7], "volume_per_cation_site_A3": 23.44, "density_g_per_cm3": 5.52, "by_element": {"Zn": {"coordination": 4.0, "bond_A": 1.964, "bader_charge_e": 1.29, "born_charge_11_33_e": [2.08, 2.13], "shift_against_O_pm_per_MV_per_cm": 0.39, "shift_against_O_pm_per_percent_of_strain": 1.37}, "Ti": {"coordination": 3.8, "bond_A": 1.824, "bader_charge_e": 2.21, "born_charge_11_33_e": [3.57, 3.82], "shift_against_O_pm_per_MV_per_cm": 0.37, "shift_against_O_pm_per_percent_of_strain": 2.29}, "O": {"coordination": 3.8, "bond_A": 1.954, "bader_charge_e": -1.28, "born_charge_11_33_e": [-2.05, -2.11]}}, "largest_shear_stress_that_the_held_shape_leaves_GPa": 0.2, "vacancies'_and_guest_anions'_sites": [{"what": "cation vacancy", "bonded_sites": ["O", "O", "O", "O"], "nearest_dopant_A": 3.2, "nearest_vacancy_A": 3.2}, {"what": "cation vacancy", "bonded_sites": ["O", "O", "O", "O"], "nearest_dopant_A": 3.2, "nearest_vacancy_A": 3.2}], "effective_polar_frequency_11_33_per_cm": [399, 357], "ions'_part_of_the_permittivity_33": {"linear": 5.97, "between fields of ±1 MV/cm": 5.98}, "with_the_ions_clamped": {"e33_C_per_m2": -0.67, "C33_GPa": 304}, "ions'_part_of_e33_C_per_m2": {"linear": 2.08, "between strains of ±0.5%": 2.08}}}}, "changes": {"from": "ZnO, stress-free", "the wurtzite phase's static permittivity along c": {"r²SCAN+rVV10": 0.74, "r²SCAN": 0.72, "PBEsol": 0.44, "LDA": 0.54, "HSE06": 0.94, "methods_agree_on_the_sign": "yes"}, "the wurtzite phase's e33, in C/m²": {"r²SCAN+rVV10": 0.08, "r²SCAN": 0.04, "PBEsol": 0.0, "LDA": 0.03, "HSE06": 0.02, "methods_agree_on_the_sign": "too close to tell"}, "the wurtzite phase's d33 with its plane clamped, in pm/V": {"r²SCAN+rVV10": 1.84, "r²SCAN": 1.4, "PBEsol": 1.19, "LDA": 1.43, "HSE06": 1.06, "methods_agree_on_the_sign": "yes"}, "the wurtzite phase's thickness coupling kt², in %": {"r²SCAN+rVV10": 2.2, "r²SCAN": 1.4, "PBEsol": 1.1, "LDA": 1.6, "HSE06": 0.7, "methods_agree_on_the_sign": "yes"}, "the wurtzite phase's C33, in GPa": {"r²SCAN+rVV10": -42, "r²SCAN": -38, "PBEsol": -36, "LDA": -44, "HSE06": -34, "methods_agree_on_the_sign": "yes"}}, "r²SCAN+rVV10_structure_of_the_wurtzite_phase": {"cell_A": [[9.695, 0.0, 0.0], [0.0, 11.195, 0.0], [0.0, 0.0, 10.367]], "fractional_positions": {"Zn": "0.0008 0.9990 0.0025; 0.1675 0.2489 0.0033; 0.0001 0.1650 0.2482; 0.1679 0.4199 0.2518; 0.9952 0.9991 0.5008; 0.1616 0.2519 0.5019; 0.9992 0.1655 0.7530; 0.1661 0.4158 0.7512; 0.0009 0.4993 0.0009; 0.1683 0.7506 0.9982; 0.0051 0.6671 0.2535; 0.1698 0.9157 0.2457; 0.0010 0.5019 0.5004; 0.1694 0.7449 0.5024; 0.9994 0.6662 0.7505; 0.1647 0.9157 0.7539; 0.3387 0.9982 0.0120; 0.5009 0.2486 0.0006; 0.3354 0.1678 0.2451; 0.4951 0.4181 0.2503; 0.5047 0.2519 0.5008; 0.3333 0.1695 0.7545; 0.4991 0.4169 0.7506; 0.3324 0.5011 0.9997; 0.4983 0.7527 0.9885; 0.3356 0.6715 0.2550; 0.3341 0.5040 0.5007; 0.3348 0.6669 0.7443; 0.5040 0.9144 0.7437; 0.6629 0.9990 0.0051; 0.8324 0.2475 0.0019; 0.6646 0.1624 0.2494; 0.8384 0.4140 0.2538; 0.6658 0.9986 0.4943; 0.8343 0.2498 0.5003; 0.6674 0.1662 0.7500; 0.8342 0.4160 0.7505; 0.6672 0.4981 0.9942; 0.8351 0.7519 0.9927; 0.8284 0.9209 0.2494; 0.6644 0.5002 0.5022; 0.8281 0.7493 0.5032; 0.6624 0.6672 0.7487; 0.8312 0.9172 0.7495", "Ti": "0.3336 0.0002 0.4958; 0.6664 0.6666 0.2454", "O": "0.9995 0.9970 0.1929; 0.1656 0.2532 0.1937; 0.0002 0.1642 0.4399; 0.1656 0.4148 0.4419; 0.0004 0.9994 0.6899; 0.1660 0.2481 0.6912; 0.0006 0.1658 0.9427; 0.1663 0.4150 0.9413; 0.9990 0.5023 0.1915; 0.1658 0.7502 0.1887; 0.9961 0.6692 0.4417; 0.1716 0.9187 0.4441; 0.0001 0.4998 0.6909; 0.1642 0.7514 0.6917; 0.0006 0.6661 0.9413; 0.1692 0.9184 0.9408; 0.3230 0.0070 0.1947; 0.5013 0.2540 0.1916; 0.3328 0.1626 0.4453; 0.5000 0.4162 0.4398; 0.3301 0.0028 0.6783; 0.4992 0.2494 0.6902; 0.3337 0.1655 0.9415; 0.5000 0.4160 0.9415; 0.3329 0.5015 0.1891; 0.5102 0.7265 0.1811; 0.3200 0.6605 0.4357; 0.4865 0.9357 0.4565; 0.3322 0.4974 0.6913; 0.4993 0.7498 0.7085; 0.3311 0.6656 0.9393; 0.4987 0.9199 0.9358; 0.6753 0.0045 0.1872; 0.8335 0.2517 0.1918; 0.6680 0.1680 0.4407; 0.8333 0.4172 0.4426; 0.6681 0.0018 0.6865; 0.8346 0.2498 0.6906; 0.6665 0.1670 0.9389; 0.8343 0.4152 0.9416; 0.6699 0.5059 0.1922; 0.8266 0.7456 0.1901; 0.6794 0.6579 0.4181; 0.8325 0.9139 0.4400; 0.6672 0.4991 0.6904; 0.8321 0.7491 0.6910; 0.6699 0.6650 0.9435; 0.8340 0.9175 0.9392"}}, "run_times": ["one phase's search with PET-MAD, and its r²SCAN+rVV10 relaxations in our DFT code, 2 runs (94 atoms): 421 to 2,613 s each on 8 vCPUs (Intel Xeon).", "r²SCAN+rVV10 relaxations and responses to fields and strains, for 1 phase, in our DFT code (94 atoms): 5,393 s on 16 vCPUs (Intel Xeon).", "the phases relaxed again in r²SCAN, in our DFT code, with steps from PET-MAD (94 atoms): 74 s on 8 vCPUs (Intel Xeon).", "r²SCAN relaxations and responses to fields and strains, for 1 phase, in our DFT code (94 atoms): 3,346 s on 16 vCPUs (AMD EPYC).", "the phases relaxed again in PBEsol, in our DFT code, with steps from PET-MAD (94 atoms): 33 s on 8 vCPUs (AMD EPYC).", "PBEsol relaxations and responses to fields and strains, for 1 phase, in our DFT code (94 atoms): 3,653 s on 16 vCPUs (Intel Xeon 6975P-C).", "the phases relaxed again in LDA, in our DFT code, with steps from PET-MAD (94 atoms): 40 s on 8 vCPUs (Intel Xeon).", "LDA relaxations and responses to fields and strains, for 1 phase, in our DFT code (94 atoms): 2,070 s on 16 vCPUs (AMD EPYC).", "HSE06 relaxations and responses to fields and strains, for 1 phase, in our DFT code (94 atoms): 13,144 s on 16 vCPUs (Intel Xeon)."]}